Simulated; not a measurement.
{"formula": "BaPbSi2O6", "space_group": "Cmcm", "property": "vacancy", "of": {"defect": "O vacancy", "site": ["O", "16h", 0.2422, 0.1476, 0.0504], "charge": 0}, "method": {"name": "r²SCAN supercell, relaxed in a fixed cell", "program": "dft", "known_error": "In 25 pure metals the vacancy's energy was 0.3 eV from the measured one on average and up to 1.1 eV off, and O's in twelve oxides 0.8 eV and up to 1.9; no alloy or metallic compound was checked, and of magnetic compounds only two oxides, whose O vacancies were 0.3 and 0.9 eV too high."}, "notes": ["It is in a supercell of 80 atoms that repeats every 11.0 Å.", "In the compound the chemical potential of O is at most its element's, and wherever it is lower, the vacancy costs less by as much.", "Only the neutral defect was calculated, though in a crystal with a gap a charged one may cost less.", "An element's sites are numbered in the order in which the structure lists them.", "The values leave out spin–orbit coupling.", "The remaining notes are on the crystal's structure and ground state.", "The gap in r²SCAN is typically 20 to 30% too narrow, by our tests.", "With spin–orbit coupling a gap in r²SCAN is usually too narrow, so it needn't be nearer the real one than the gap without."], "structure": {"cell": {"a": 5.527, "b": 15.481, "c": 7.326}, "sites": [["Ba", "4c", 0, 0.281, 0.25], ["Pb", "4c", 0, 0.5743, 0.25], ["Si", "8f", 0, 0.1043, 0.5298], ["O", "4a", 0, 0, 0], ["O", "4c", 0, 0.876, 0.25], ["O", "16h", 0.2422, 0.1476, 0.0504]], "relaxed_in": "r²SCAN", "starting_structure": "a measured one from the Crystallography Open Database"}, "values": {"formation_energy_with_its_atom_put_in_its_element_eV": 5.42, "the_same_with_no_atom_moved_eV": 5.77, "element_as": "O₂ molecules", "change_of_net_moment_muB": 0.0}, "ground_state": {"method": "r²SCAN", "program": "dft", "energy_above_hull_meV_per_atom": 0, "magnetic_order": "none"}, "notes_on_the_results": {"notes": ["Of the sites that DFT relaxed, the cheapest is O3.", "Relaxing moves the nearest atom, Si, by 0.15 Å inwards. The only distance that shortens by 0.4 Å or more, to under 3.6 Å, is Pb–Si, from 3.47 to 3.06 Å.", "The crystal's gap in r²SCAN is 4.41 eV, and the vacancy leaves 2.0 electrons in it, about 1.5 eV above the valence band.", "A learned potential (PET-OMat) gave DFT its first guesses, and found no other low minimum by pushing the atoms around this vacancy. Also relaxed: O1, 0.19 eV higher (its largest move is O's 0.49 Å, its shortest new contact is Si–Si at 2.46 Å and its highest filled level lies about 0.4 eV above the valence band); O2, 0.27 eV higher (its largest move is Si's 0.37 Å, its shortest new contact is Si–Si at 2.51 Å and its highest filled level lies about 0.5 eV above the valence band)."]}, "run_times": {"this_property": ["The learned potential PET-OMat, relaxations of a supercell with a vacancy (79 atoms, 3 defect positions): 3.5 min on 16 vCPUs (Intel Xeon).", "r²SCAN relaxation in a fixed cell, 6 runs (9 k-points): from 19 s (79 atoms, 9 steps) to 62 s (79 atoms, 7 steps) on 16 vCPUs, summing to 3.3 min.", "r²SCAN single point, 15 runs: from 12 s (79 atoms, 9 k-points) to 62 s (79 atoms, 9 k-points, spin-polarised) on 16 vCPUs, summing to 8.4 min.", "r²SCAN single point, 2 runs (20 atoms): 24 s (36 k-points) and 28 s (48 k-points) on 4 vCPUs (Intel Xeon).", "Together these used 4.1 vCPU-hours.", "Its runs, timed or not, include those on the perfect crystal, but not any shared ones behind its element's energy."]}}